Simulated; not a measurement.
{"formula": "Ca2BiIrO8", "space_group": "Cmmm", "property": "band gap", "method": {"name": "HSE06, without phonons or spin–orbit coupling, but for the values that name the coupling", "program": "dft", "known_error": "We have no test on such crystals, and in our tests on nine compounds of Pd, Pt or Ir without moments, none an oxide, fluoride or chloride, HSE06 missed the measured gap by 0.3 eV on average, either way."}, "notes": ["In our tests on eight semiconductors of Ru or Ir, HSE06's gaps were 0.3 eV wider than measured on average, and r²SCAN's were the nearer in six.", "The change that spin–orbit coupling makes to the gap is from HSE06 made self-consistent with it.", "Coordinates of k are in the reciprocal axes of the conventional cell."], "values": {"band_gap_eV": 1.24, "gap_type": "indirect", "valence_top_at": "zone-boundary point k = (0.5, 0.5, 0)", "conduction_bottom_at": "zone-boundary point k = (0, 0, 0.5)", "least_direct_gap_eV": 1.53, "least_direct_gap_at": "zone-boundary point k = (0.5, 0.5, 0)", "band_gap_with_spin_orbit_eV": 1.26, "least_direct_gap_with_spin_orbit_eV": 1.44}, "structure": {"cell": {"a": 7.019, "b": 7.233, "c": 6.576}, "sites": [["Ca", "4k", 0, 0, 0.2511], ["Bi", "2b", 0.5, 0, 0], ["Ir", "2c", 0.5, 0, 0.5], ["O", "4g", 0.2117, 0, 0], ["O", "4h", 0.2445, 0, 0.5], ["O", "8n", 0, 0.3232, 0.2778]], "relaxed_in": "r²SCAN", "starting_structure": "a calculated one from the Alexandria database"}, "ground_state": {"method": "r²SCAN", "program": "dft", "energy_above_hull_meV_per_atom": 89, "band_gap_eV": 0.43, "band_gap_with_spin_orbit_eV": 0.44, "magnetic_order": "none"}, "notes_on_the_results": {"notes": ["The coupling changes the ground state's gap by at most a third, and on average narrows its direct gaps by under a third of the least one, so the bands are taken not to be inverted by it."]}, "run_times": {"this_property": ["HSE06 single point with band energies (12 atoms, 108 k-points, bands at 7 k-points): 27 s on 16 vCPUs (AMD EPYC).", "HSE06+SOC single point with band energies (12 atoms, 108 k-points, bands at 2 k-points): 2.6 min on 16 vCPUs (AMD EPYC).", "Together these used 49 vCPU-minutes."]}}